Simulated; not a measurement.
{"formula": "PbBiF5", "space_group": "P1", "property": "Bader charges", "method": {"name": "r²SCAN, with Bader's analysis of the density", "program": "our DFT code", "known_error": "In our tests on over 100 crystals, our DFT code's and VASP's mean charges of an element differed by 0.01 e in the median, and by about 0.3 e at most, in perchlorates, where our DFT code's match a calculation with all the electrons."}, "notes": ["A Bader charge is not an oxidation state: in a salt it's usually smaller, and in an alloy it also counts how the atoms share the space.", "Our own script averages the atoms' charges, and gives any maximum of the density on a bond between two like atoms of a non-metal or metalloid to those atoms.", "The values leave out spin–orbit coupling.", "The remaining notes are on the crystal's structure and ground state.", "Without spin–orbit coupling, the gap in r²SCAN of a compound of Pb, Bi or Po can be far wider than the real one, as it is in PbTe and Bi₂Te₃.", "With spin–orbit coupling a gap in r²SCAN is usually too narrow, so it needn't be nearer the real one than the gap without."], "values": {"mean_charges_e": {"Pb": 1.63, "Bi": 2.26, "F": -0.78}, "mean_basin_volumes_Å3": {"Pb": 20.2, "Bi": 16.7, "F": 13.4}}, "structure": {"cell": {"a": 4.085, "b": 4.306, "c": 7.076, "alpha": 91.45, "beta": 105.4, "gamma": 118.37}, "sites": [["Pb", "1a", 0, 0, 0], ["Bi", "1a", 0.89, 0.365, 0.5252], ["F", "1a", 0.262, 0.0734, 0.3624], ["F", "1a", 0.2951, 0.603, 0.9115], ["F", "1a", 0.5525, 0.2058, 0.737], ["F", "1a", 0.6951, 0.7739, 0.5406], ["F", "1a", 0.7882, 0.3339, 0.1829]], "relaxed_in": "r²SCAN", "starting_structure": "a calculated one from the Materials Project"}, "ground_state": {"method": "r²SCAN", "program": "our DFT code", "energy_above_hull_meV_per_atom": 53, "magnetic_order": "none"}, "run_times": {"this_property": ["Our DFT code, r²SCAN single point with Bader charges (7 atoms, 420 k-points): 44 s on 4 vCPUs (Intel Xeon)."]}}